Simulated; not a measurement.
{"formula": "Ir2Si", "space_group": "Pnma", "property": "thermal expansion", "method": {"name": "the quasi-harmonic approximation to first order (Grüneisen's relation), by finite displacements in r²SCAN", "program": "The DFT code for the forces and stresses, with our own scripts for the phonons and their sums", "known_error": "In our test of r²SCAN on 24 metals, mostly elements, the mean coefficient near 300 K was typically 10% from the measured one, and nine in ten were within 27%, while along an axis r²SCAN and PBEsol differed by up to 7 × 10⁻⁶/K in seven metals, and by 17 in a layered one."}, "notes": ["The phonons are frozen waves at 4 special wavevectors, in supercells of up to 24 atoms, with the crystal pulled and pushed by up to 0.8%.", "The modes and the stiffness are kept as at 0 K, so above 300 K a real crystal's coefficient usually rises further than these do.", "The full quasi-harmonic approximation, which lets the crystal soften as it swells and here, as a simplification, takes each frequency as a straight line in the strain, is no surer than the first order.", "In our test, a finer set of wavevectors typically moved the Grüneisen parameter of a group of modes by under 0.1, but by up to 0.4, and its mean frequency by up to 6%.", "The listed modes are at the volume of 0 K, and their Grüneisen parameters are for pressure from all sides. A single mode's is less sure than a group's, above all at a low frequency.", "In a metal the axes are much less sure than their mean.", "Left out are defects, melting and other changes of phase, and any anharmonicity beyond the modes' shift with strain.", "A mean coefficient is over the directions, and at one temperature unless a range is named. The bulk moduli are Reuss's bound. Those at 0 and 300 K are the static lattice's at those temperatures' volumes, so they have only the softening that comes from swelling. The modes are grouped by frequency, and their Grüneisen parameters are weighted by heat capacity. Those, the thermal pressures and any compliances are at the volume of 0 K with zero-point motion, and the mean coefficient is the thermal pressure over three times the modulus there.", "Wavevectors q are in the reciprocal axes of the conventional cell.", "The values leave out spin–orbit coupling.", "The remaining notes are on the crystal's structure and ground state.", "A real form can lie above another if it is made at high pressure or temperature. DFT can also misrank two forms, as r²SCAN puts rutile above anatase, and hcp Co above bcc."], "caution": "The crystal's structure or ground state is in some doubt; see the notes after the results.", "structure": {"cell": {"a": 5.281, "b": 3.985, "c": 7.669}, "sites": [["Ir", "4c", 0.0232, 0.25, 0.2], ["Ir", "4c", 0.1603, 0.25, 0.574], ["Si", "4c", 0.2063, 0.25, 0.8989]], "relaxed_in": "r²SCAN", "starting_structure": "a calculated one from the Materials Project"}, "values": {"mean_linear_expansion_at_300_K_1e-6_per_K": 7.0, "expansion_by_axis_at_300_K_1e-6_per_K": {"a": 10.4, "b": 5.5, "c": 5.1}, "thermal_pressure_by_axis_at_300_K_MPa_per_K": {"a": 6.8, "b": 6.1, "c": 5.8}, "compliances_at_0_K_per_TPa": {"S11": 4.2, "S22": 3.35, "S33": 4.97, "S12": -0.9, "S13": -2.16, "S23": -1.51}, "mean_linear_expansion_by_temperature_1e-6_per_K": {"100 K": 4.4, "200 K": 6.4, "300 K": 7.0, "400 K": 7.3, "500 K": 7.4, "700 K": 7.6, "1000 K": 7.8, "1300 K": 7.9}, "mean_linear_expansion_from_300_to_1000_K_1e-6_per_K": 7.5, "fully_quasi_harmonic_expansion_at_300_K_1e-6_per_K": 7.3, "electrons_part_of_expansion_1e-6_per_K": 0.1, "mean_gruneisen_parameter_at_300_K": 2.18, "mean_frequency_by_third_of_the_modes_cm-1": {"lowest": 97, "middle": 161, "highest": 334}, "gruneisen_parameter_by_third_of_the_modes": {"lowest": 2.3, "middle": 2.2, "highest": 2.0}, "part_of_mean_expansion_by_third_of_the_modes_1e-6_per_K": {"lowest": 2.6, "middle": 2.4, "highest": 1.8}, "thermal_pressure_at_300_K_MPa_per_K": 6.2, "zero_point_swelling_percent_of_volume": 0.31, "volume_at_300_K_Å3_per_atom": 13.55, "density_at_300_K_g_per_cm3": 16.85, "static_bulk_modulus_GPa": 300, "bulk_modulus_at_0_K_GPa": 296, "bulk_modulus_at_300_K_GPa": 290, "heat_capacity_at_constant_pressure_at_300_K_J_per_K_mol_atoms": 23.4, "specific_heat_at_300_K_J_per_g_K": 0.17, "electrons_part_of_heat_capacity_J_per_K_mol_atoms": 0.3, "calculated_wavevectors": [{"at": "q = (0, 0, 1/2)", "percent_of_zone": 25.0, "modes_as_cm-1_and_gruneisen_parameter": [[56, 2.3], [56, 2.3], [58, 2.1], [58, 2.1], [84, 3.7], [84, 3.7], [110, 1.7], [110, 1.7], [117, 2.3], [117, 2.3], [126, 2.5], [126, 2.5], [137, 2.1], [137, 2.1], [148, 2.3], [148, 2.3], [154, 2.2], [154, 2.2], [163, 2.0], [163, 2.0], [165, 1.9], [165, 1.9], [191, 2.75], [191, 2.75], [268, 1.66], [268, 1.66], [293, 2.11], [293, 2.11], [335, 2.25], [335, 2.25], [350, 2.19], [350, 2.19], [358, 2.02], [358, 2.02], [362, 1.57], [362, 1.57]]}, {"at": "q = (1/2, 0, 1/2)", "percent_of_zone": 25.0, "modes_as_cm-1_and_gruneisen_parameter": [[71, 2.6], [71, 2.6], [79, 3.1], [79, 3.1], [85, 2.8], [85, 2.8], [92, 1.8], [92, 1.8], [108, 2.5], [108, 2.5], [122, 2.6], [122, 2.6], [141, 2.0], [141, 2.0], [154, 2.3], [154, 2.3], [158, 2.4], [158, 2.4], [171, 2.4], [171, 2.4], [175, 2.15], [175, 2.15], [177, 2.27], [177, 2.27], [276, 2.15], [276, 2.15], [301, 2.15], [301, 2.15], [339, 2.24], [339, 2.24], [342, 2.24], [342, 2.24], [361, 1.56], [361, 1.56], [401, 1.58], [401, 1.58]]}, {"at": "q = (0, 1/2, 1/2)", "percent_of_zone": 25.0, "modes_as_cm-1_and_gruneisen_parameter": [[88, 2.1], [88, 2.1], [91, 3.1], [91, 3.1], [98, 2.2], [98, 2.2], [103, 1.4], [103, 1.4], [118, 2.0], [118, 2.0], [121, 1.8], [121, 1.8], [140, 2.1], [140, 2.1], [148, 2.4], [148, 2.4], [157, 1.9], [157, 1.9], [157, 2.1], [157, 2.1], [165, 1.8], [165, 1.8], [190, 2.59], [190, 2.59], [273, 2.06], [273, 2.06], [277, 1.78], [277, 1.78], [347, 2.01], [347, 2.01], [350, 1.87], [350, 1.87], [355, 2.09], [355, 2.09], [388, 1.92], [388, 1.92]]}, {"at": "q = (1/2, 1/2, 1/2)", "percent_of_zone": 25.0, "modes_as_cm-1_and_gruneisen_parameter": [[83, 1.9], [83, 1.9], [83, 1.9], [83, 1.9], [99, 2.6], [99, 2.6], [99, 2.6], [99, 2.6], [122, 2.3], [122, 2.3], [122, 2.3], [122, 2.3], [137, 2.4], [137, 2.4], [137, 2.4], [137, 2.4], [164, 2.2], [164, 2.2], [164, 2.2], [164, 2.2], [184, 2.17], [184, 2.17], [184, 2.17], [184, 2.17], [283, 2.11], [283, 2.11], [283, 2.11], [283, 2.11], [354, 2.0], [354, 2.0], [354, 2.0], [354, 2.0], [379, 1.76], [379, 1.76], [379, 1.76], [379, 1.76]]}]}, "measured": ["Measured: density 17.066 g/cm³ (X-ray).", "Measured: linear thermal expansion coefficient 9.37 10⁻⁶/K (powder, 298 to 1373 K, high-temperature X-ray diffraction)."], "ground_state": {"method": "r²SCAN", "program": "dft", "energy_above_hull_meV_per_atom": 75, "magnetic_order": "none"}, "notes_on_the_results": {"notes": ["The wavevectors were chosen by the learned potentials PET-OMAD and PET-MAD, which give 7.8 and 8.3 × 10⁻⁶/K for the mean coefficient at 300 K, on structures that the potentials relaxed and DFT didn't. In our tests such a set typically missed a denser one's mean coefficient by 1%, and one time in ten by 4%, and an axis by three times as much.", "No mode at these wavevectors has a negative Grüneisen parameter.", "In DFT the crystal has no imaginary mode at the wavevectors that were calculated for these numbers, near the volume that zero-point motion gives it. The electrons are smeared by 0.25 eV, which can hide an instability that comes from states near the Fermi level. The crystal is stable throughout the zone in the learned potentials PET-OMAD, PET-MAD and PET-OMat, on structures that the potentials relaxed and DFT didn't.", "A separate calculation of its harmonic spectrum, by frozen waves, found no imaginary mode at its own wavevectors.", "The remaining notes are on the crystal's structure and ground state.", "Another structure of this formula, one from Alexandria in space group Fm-3m, lies 43 meV per atom below the crystal."]}, "run_times": {"this_property": ["The learned potential PET-OMAD, relaxation, and quasi-harmonic phonons in supercells (12-atom unit cell): 1.7 min on 4 vCPUs (AMD EPYC).", "The learned potential PET-MAD, relaxation, and quasi-harmonic phonons in supercells (12-atom unit cell): 2.5 min on 4 vCPUs (AMD EPYC).", "The learned potential PET-OMat, relaxation, and quasi-harmonic phonons in supercells (12-atom unit cell): 96 s on 4 vCPUs (AMD EPYC).", "r²SCAN single point, 28 runs (12 atoms, 378 k-points): 26 to 49 s each on 4 vCPUs (Intel Xeon), summing to 16 min.", "r²SCAN single point, 132 runs (24 atoms): from 18 s (96 k-points) to 71 s (112 k-points) on 16 vCPUs, summing to 88 min.", "Together these used 25 vCPU-hours."]}}